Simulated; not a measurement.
{"formula": "Ba6PSe2Cl3", "space_group": "C2/m", "property": "orbital make-up of the electronic states", "method": {"name": "r²SCAN+rVV10, with Löwdin's projections of the states", "program": "our DFT code", "known_error": "In our tests on 61 crystals, our DFT code and VASP agreed within 0.05 eV on a centre and 1 point on a share nine times in ten, but another choice of orbitals often changes a share by 10 to 60% of itself, and typically moves a centre by 0.1 eV, or by 0.3 for an early metal's d and 0.7 for a metal's p."}, "notes": ["Our DFT code projects the states on free atoms' orbitals, made orthogonal by Löwdin's method, and our own script averages over energy, so counts and shares are approximate.", "A shell's centre is the mean energy of the middle 80% of its filled states, over all its element's atoms, and its marks are the means around their 10% and 90% points. Its count includes its share of the bonds, so a formally empty shell has one too.", "Energies are from the Fermi level, and states are counted down to −17 eV. A shell may have gaps between its marks, so its centre is a mean and needn't be a level. Weight in a distant band can pull a mark far out, and the centre too.", "Densities of states are of both spins, and are converged to about 5%, except beside narrow peaks and in dips. Those at the Fermi level are averaged over about 0.1 eV, so beside a steep edge they take in its tail.", "The rest of the states lies in shells that aren't named, such as most elements' outer s, or in no orbital, as between the atoms. Most metals' empty p shells aren't projected on, so their neighbours' counts and shares take in part of that weight.", "The empty d shell of Ba is projected on for the shares, and not for the counts.", "The d shell of Ba is wide enough to take in part of the neighbours' states, so its weight at the Fermi level can be too high.", "These states are calculated without spin–orbit coupling, which would split Ba 5p and Se 4p."], "values": {"filled_shells": {"Ba 5p": {"electrons_per_atom": 5.9, "centre_eV": -14.76, "lower_mark_eV": -15.2, "upper_mark_eV": -14.3}, "P 3p": {"electrons_per_atom": 5.0, "centre_eV": -2.3, "lower_mark_eV": -3.0, "upper_mark_eV": -2.2}, "Se 4p": {"electrons_per_atom": 5.4, "centre_eV": -3.86, "lower_mark_eV": -4.2, "upper_mark_eV": -3.7}, "Cl 3p": {"electrons_per_atom": 5.8, "centre_eV": -6.66, "lower_mark_eV": -6.8, "upper_mark_eV": -6.6}}, "states_at_the_fermi_level_per_eV_per_atom": 0.34, "mean_states_per_eV_per_atom_in_ranges_from_the_fermi_level": {"−1.5 to 0 eV": 0.11, "−0.3 to 0 eV": 0.29, "0 to 0.3 eV": 0.42, "0 to 1.5 eV": 0.61}, "shares_at_the_fermi_level_percent": {"Ba 5d": 90, "Cl 3p": 2, "Se 4p": 1, "P 3p": 1, "the rest": 5}, "states_at_the_fermi_level_per_eV_per_atom_of_its_element": {"Ba 5d": 0.62, "P 3p": 0.043, "Se 4p": 0.029, "Cl 3p": 0.024}}, "structure": {"cell": {"a": 7.983, "b": 13.849, "c": 7.785, "beta": 109.96}, "sites": [["Ba", "4i", 0.2444, 0, 0.7597], ["Ba", "8j", 0.2421, 0.1622, 0.2398], ["P", "2a", 0, 0, 0], ["Se", "4g", 0, 0.3335, 0], ["Cl", "2d", 0, 0.5, 0.5], ["Cl", "4h", 0, 0.1682, 0.5]], "relaxed_in": "r²SCAN+rVV10", "starting_structure": "a calculated one from the Alexandria database"}, "ground_state": {"method": "r²SCAN+rVV10", "program": "our DFT code", "energy_above_hull_meV_per_atom": 5, "magnetic_order": "none"}, "notes_on_the_results": {"notes": ["Within 1.5 eV of the Fermi level the density of states, per eV and atom and averaged over about 0.1 eV, is highest (0.98) at the upper end of that range. Unaveraged, it is under 0.002, as in a gap or a very light band, from about −2.19 to −0.84 eV."]}, "run_times": {"this_property": ["Our DFT code, r²SCAN+rVV10 single point with density of states, 2 runs (12 atoms, 180 k-points, 900-point k-mesh for the density of states): 1.9 to 2.7 min each on 16 vCPUs (Intel Xeon).", "Of these, the runs added for the analysis of the shells (methods run: r²SCAN+rVV10) used 31 vCPU-minutes.", "Of these, the runs added for the analysis of the Fermi level (methods run: r²SCAN+rVV10) used 44 vCPU-minutes.", "A calculation may also rest on runs that weren't added for it."]}}